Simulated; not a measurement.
{"formula": "Cs2CuCl4", "space_group": "Pnma", "property": "band gap and magnetic moments under pressure", "method": {"name": "r²SCAN+rVV10, from cells of slightly less and more volume with the shape and atoms relaxed, at 0 K", "program": "dft", "known_error": "In our tests of r²SCAN on nine mostly stiff crystals without moments, the gap's dE/d ln V was on average 1.0 eV from the measured one and its dE/dP 7 meV per GPa, though a soft crystal's error per GPa can be many times that, and those tests say nothing of a magnet's slopes."}, "notes": ["The remaining notes are on the crystal's structure and ground state.", "A real form can lie above another if it is made at high pressure or temperature. DFT can also misrank two forms, as r²SCAN puts rutile above anatase, and hcp Co above bcc.", "Without a U, the gap in r²SCAN+rVV10 of a compound with moments on an open d shell can be several times too narrow.", "r²SCAN+rVV10 can choose the wrong magnetic order, or give one to a crystal that really has none."], "caution": "The crystal's structure or ground state is in some doubt; see the notes after the results.", "values": {"gap_slope_with_pressure_meV_per_GPa": -105, "gap_slope_with_log_volume_eV": 1.76, "least_direct_gap_slope_with_log_volume_eV": 1.76, "log_moment_slope_with_log_volume": 0.04, "hydrostatic_bulk_modulus_GPa": 16.8}, "measured": ["Measured: bulk modulus 15 GPa."], "structure": {"cell": {"a": 9.673, "b": 7.49, "c": 12.2}, "sites": [["Cs", "4c", 0.0091, 0.25, 0.1702], ["Cs", "4c", 0.1323, 0.25, 0.6059], ["Cu", "4c", 0.2308, 0.25, 0.9189], ["Cl", "4c", 0.0031, 0.25, 0.8787], ["Cl", "4c", 0.3491, 0.25, 0.077], ["Cl", "8d", 0.2067, 0.0167, 0.357]], "relaxed_in": "r²SCAN+rVV10", "starting_structure": "a measured one from the Crystallography Open Database"}, "ground_state": {"method": "r²SCAN+rVV10", "program": "dft", "energy_above_hull_meV_per_atom": 14, "band_gap_eV": 0.73, "magnetic_order": "ferrimagnetic", "kind_of_order_is_decided_in_this_method": false}, "notes_on_the_results": {"notes": ["With 2% less and more volume (steps of 0.02 in ln V), and the shape and atoms relaxed, in the same magnetic order, the pressure changes by +0.35 and −0.32 GPa, which is a bulk modulus of 16.8 GPa. Each 1% of volume changes a by 0.34%, b by 0.38% and c by 0.28%.", "The r²SCAN+rVV10 gap changes by −36 meV when squeezed and by +34 meV when stretched, so dE/d ln V is 1.76 eV and dE/dP is −105.3 meV per GPa.", "The gap stays direct, so the least direct gap has nearly the same slope.", "The integral of the spin density's size, which is 0.16 μB per atom, changes by −0.09% when squeezed and by +0.08% when stretched, so d ln m/d ln V is 0.04. The net moment doesn't change.", "The remaining notes are on the crystal's structure and ground state.", "The crystal lies 14 meV per atom above another structure of this formula, one built by analogy in space group Cmce.", "The magnetic order is undecided, since the lowest states are too close to rank with confidence.", "The gap depends on the order: in r²SCAN+rVV10 and on the same k-points, another state, with opposed spins and no net moment, has a gap that is 0.16 eV wider."]}, "run_times": {"this_property": ["r²SCAN+rVV10 relaxation in a fixed cell, 7 runs (28 atoms, 54 k-points, spin-polarised): from 79 s (1 step) to 3.4 min (5 steps) on 16 vCPUs (AMD EPYC), summing to 17 min.", "r²SCAN+rVV10 single point with band energies, 3 runs (28 atoms, 54 k-points, bands at 23 k-points, spin-polarised): 81 to 85 s each on 16 vCPUs (AMD EPYC), summing to 4.1 min.", "Together these used 5.7 vCPU-hours."]}}